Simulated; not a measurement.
{"formula": "LaCe5N6", "space_group": "C2/m", "property": "relaxed structure and formation energy", "method": {"name": "r²SCAN", "program": "dft", "known_error": "On compounds other than oxides and halides in our tests, it missed measured formation enthalpies by 0.06 eV per atom and volumes by 1.6% on average. Its competing phases and elements may have used any of our builds. Put on one zero, their energies agreed within 0.13 meV per atom in nine of ten, but about one magnetic run in fifty ended in another state."}, "notes": ["A learned potential took the relaxation's first steps, and DFT finished it. No distortion of lower symmetry was looked for, except any that an order of spins or orbitals brings, so the crystal may be unstable against one.", "The hull is built from a list of measured and predicted phases of these elements, in the same method. Most of those were relaxed by a learned potential and then loosely by DFT, which in a few left the potential's cell as it was.", "The states at the Fermi level are averaged over about 0.1 eV.", "A label such as Ce1 counts that element's sites, in the structure's order.", "The formation energy is relative to double hcp La, fcc Ce and N₂ molecules.", "Our list of phases has no other structure of this formula, so none was compared.", "r²SCAN leaves the 4f electron of trivalent Ce at the Fermi level, which can make an insulator a metal. A partly filled 4f shell has several states in r²SCAN, and a calculation can end in one that is up to 0.1 eV per atom above the lowest.", "r²SCAN can give a metal moments that are too large, or that the real one lacks, and can choose the wrong order.", "The moment on Ce is the spin alone, without the orbital moment, which opposes the spin and is usually larger."], "caution": "Some of these results are doubtful; see the notes after them.", "values": {"formation_energy_eV_per_atom": -1.669, "energy_above_hull_meV_per_atom": 4, "cohesive_energy_eV_per_atom": 6.05, "band_gap_eV": 0.0, "states_at_fermi_level_per_eV_per_atom": 0.88, "unenhanced_sommerfeld_coefficient_mJ_per_K2_per_mol_of_atoms": 2.07, "density_g_per_cm3": 7.65, "volume_Å3_per_atom": 16.7, "magnetic_order": "ferromagnetic", "kind_of_order_is_decided_in_this_method": false, "net_moment_μB_per_formula_unit": 3.35, "dimensions_of_bonding": 3, "is_polar": false, "nearest_neighbours_Å": {"Ce–N": 2.47, "La–N": 2.64}, "neighbours": {"La": "6 N at 2.64 Å and 12 Ce (4 at 3.61 and 8 at 3.62 Å) [LaN₆ octahedron]", "Ce1": "6 N (2 at 2.48 and 4 at 2.56 Å), 10 Ce (6 at 3.61 and 4 at 3.62 Å) and 2 La at 3.61 Å [CeN₆ octahedron, angles 86 to 94°]", "Ce2": "6 N (2 at 2.54 and 4 at 2.55 Å), 9 Ce (7 at 3.61 and 2 at 3.62 Å) and 3 La (1 at 3.61 and 2 at 3.62 Å) [CeN₆ octahedron]", "Ce3": "6 N (2 at 2.47, 2 at 2.56 and 2 at 2.57 Å), 10 Ce (7 at 3.61 and 3 at 3.62 Å) and 2 La at 3.62 Å [CeN₆ octahedron]", "N1": "5 Ce (1 at 2.48, 2 at 2.54 and 2 at 2.57 Å) and 1 La at 2.64 Å", "N2": "5 Ce (1 at 2.47, 2 at 2.55 and 2 at 2.56 Å) and 1 La at 2.64 Å"}, "lowest_mixture_of_other_formulas": [{"formula": "CeN", "space_group": "Fm-3m", "share_of_atoms": 0.667, "formation_energy_eV_per_atom": -1.7, "structure_is_from": "the Materials Project"}, {"formula": "LaCeN2", "space_group": "R-3m", "share_of_atoms": 0.333, "formation_energy_eV_per_atom": -1.619, "structure_is_from": "the Materials Project"}], "energy_above_that_mixture_meV_per_atom": 4}, "structure": {"cell": {"a": 6.264, "b": 10.841, "c": 6.262, "beta": 109.5}, "sites": [["La", "2a", 0, 0, 0], ["Ce", "2d", 0, 0.5, 0.5], ["Ce", "4g", 0, 0.3334, 0], ["Ce", "4h", 0, 0.1671, 0.5], ["N", "4i", 0.2601, 0, 0.7445], ["N", "8j", 0.2417, 0.3276, 0.7428]], "relaxed_in": "r²SCAN", "before_relaxation": {"source": "a calculated one from the Alexandria database", "space_group": "C2/m", "cell": {"a": 6.23, "b": 10.786, "c": 6.227, "beta": 109.46}, "sites": [["La", "2a", 0, 0, 0], ["Ce", "2d", 0, 0.5, 0.5], ["Ce", "4g", 0, 0.3332, 0], ["Ce", "4h", 0, 0.1668, 0.5], ["N", "4i", 0.2632, 0, 0.7438], ["N", "8j", 0.2399, 0.326, 0.7422]]}}, "notes_on_the_results": {"notes": ["Another state ties with parallel spins, which are shown by convention.", "Through its 6 N, La shares edges with 12 Ce, and corners with 6 Ce. Through their 6 N, Ce1 and Ce3 each share edges with 2 La and 10 Ce, and corners with 2 La and 4 Ce (Ce–N–Ce 176°). Through its 6 N, Ce2 shares edges with 3 La and 9 Ce, and corners with 6 Ce (Ce–N–Ce 176°).", "The relaxed crystal is itself among the listed phases, one from Alexandria.", "The magnetic order is undecided, since the lowest states are too close to rank with confidence."]}, "run_times": {"relaxation_and_ground_state": ["The learned potential PET-MAD, first guess at the structure, which DFT may not use (12 atoms): 12 s on 4 vCPUs (Intel Xeon).", "r²SCAN single point, 2 runs (12 atoms): 13 s (192 k-points, light settings) and 16 s (60 k-points, spin-polarised) on 4 vCPUs (AMD EPYC).", "r²SCAN single point, 31 runs (spin-polarised): from 10 s (12 atoms, 192 k-points, light settings) to 92 s (24 atoms, 256 k-points) on 16 vCPUs, summing to 14 min.", "r²SCAN relaxation, 2 runs (spin-polarised): 29 s (12 atoms, 6×6×6 k-mesh, 6 steps) and 4.0 min (24 atoms, 256 k-points, 4 steps) on 16 vCPUs.", "r²SCAN single point with band energies (12 atoms, 8×8×8 k-mesh, bands at 306 k-points, spin-polarised): 52 s on 16 vCPUs (Intel Xeon).", "Together these used 5.3 vCPU-hours."]}}